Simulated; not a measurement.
{"formula": "Ni2Pt8Au", "space_group": "C2/m", "property": "relaxed structure and formation energy", "method": {"name": "r²SCAN", "program": "dft", "known_error": "On magnetic metals in our tests, it missed measured formation enthalpies by 0.08 eV per atom and volumes by 2% on average. Its competing phases and elements may have used any of our builds. Put on one zero, their energies agreed within 0.13 meV per atom in nine of ten, but about one magnetic run in fifty ended in another state."}, "notes": ["A learned potential took the relaxation's first steps, and DFT finished it. No distortion of lower symmetry was looked for, except any that an order of spins or orbitals brings, so the crystal may be unstable against one.", "The values with spin–orbit coupling rest on a further run, with no atom moved and the spins started along c. All the others leave it out.", "The hull is built from a list of measured and predicted phases of these elements, in the same method. Most of those were relaxed by a learned potential and then loosely by DFT, which in a few left the potential's cell as it was.", "In our tests the cohesive energies of 22 transition metals missed by 0.4 eV per atom on average, and a compound carries its elements' errors in proportion.", "The states at the Fermi level are averaged over about 0.1 eV.", "A label such as Pt1 counts that element's sites, in the structure's order.", "The formation energy is relative to ferromagnetic fcc Ni, fcc Pt and fcc Au.", "Our list of phases has no other structure of this formula, so none was compared.", "r²SCAN can give a metal moments that are too large, or that the real one lacks, and can choose the wrong order."], "values": {"formation_energy_eV_per_atom": -0.04, "energy_above_hull_meV_per_atom": 36, "cohesive_energy_eV_per_atom": 5.33, "band_gap_eV": 0.0, "states_at_fermi_level_per_eV_per_atom": 0.83, "unenhanced_sommerfeld_coefficient_mJ_per_K2_per_mol_of_atoms": 1.95, "density_g_per_cm3": 19.1, "volume_Å3_per_atom": 14.82, "magnetic_order": "ferromagnetic", "kind_of_order_is_decided_in_this_method": true, "net_moment_μB_per_formula_unit": 4.04, "formation_energy_with_spin_orbit_eV_per_atom": -0.033, "band_gap_with_spin_orbit_eV": 0.0, "states_at_fermi_level_with_spin_orbit_per_eV_per_atom": 0.87, "dimensions_of_bonding": 3, "is_polar": false, "nearest_neighbours_Å": {"Ni–Pt": 2.61, "Pt–Au": 2.78}, "neighbours": {"Ni": "10 Pt at 2.61 to 2.78 Å and 2 Ni at 2.79 Å [cuboctahedron]", "Pt1": "3 Ni (2 at 2.67 and 1 at 2.69 Å), 8 Pt at 2.70 to 2.95 Å and 1 Au at 2.84 Å [cuboctahedron]", "Pt2": "3 Ni (1 at 2.68 and 2 at 2.78 Å), 8 Pt at 2.68 to 2.79 Å and 1 Au at 2.78 Å [cuboctahedron]", "Pt3": "3 Ni (1 at 2.61 and 2 at 2.62 Å), 7 Pt at 2.70 to 2.94 Å and 2 Au at 2.86 Å [cuboctahedron]", "Pt4": "1 Ni at 2.71 Å, 9 Pt at 2.73 to 2.94 Å and 2 Au at 2.80 Å [cuboctahedron]", "Au": "12 Pt at 2.78 to 2.86 Å [cuboctahedron]"}, "shortest_distances_of_other_pairs_Å": {"Au–Au": 3.87, "Ni–Au": 3.88}, "lowest_mixture_of_other_formulas": [{"formula": "Ni2Pt7", "space_group": "P-31m", "share_of_atoms": 0.545, "formation_energy_eV_per_atom": -0.093, "structure_is_from": "Alexandria"}, {"formula": "NiPt5", "space_group": "Cmmm", "share_of_atoms": 0.364, "formation_energy_eV_per_atom": -0.07, "structure_is_from": "Alexandria"}, {"formula": "Au", "share_of_atoms": 0.091}], "energy_above_that_mixture_meV_per_atom": 36}, "structure": {"cell": {"a": 14.109, "b": 3.87, "c": 6.212, "beta": 106.05}, "sites": [["Ni", "4i", 0.2724, 0, 0.3602], ["Pt", "4i", 0.0991, 0, 0.4641], ["Pt", "4i", 0.1839, 0, 0.919], ["Pt", "4i", 0.3537, 0, 0.7924], ["Pt", "4i", 0.451, 0, 0.2769], ["Au", "2a", 0, 0, 0]], "relaxed_in": "r²SCAN", "before_relaxation": {"source": "a calculated one from the Alexandria database", "space_group": "C2/m", "cell": {"a": 14.17, "b": 3.915, "c": 6.255, "beta": 105.86}, "sites": [["Ni", "4i", 0.2726, 0, 0.3619], ["Pt", "4i", 0.0996, 0, 0.4632], ["Pt", "4i", 0.184, 0, 0.9159], ["Pt", "4i", 0.355, 0, 0.7959], ["Pt", "4i", 0.4509, 0, 0.2774], ["Au", "2a", 0, 0, 0]]}}, "run_times": {"relaxation_and_ground_state": ["The learned potential PET-OMat, first guess at the structure, which DFT may not use (11 atoms): 8 s on 4 vCPUs (Intel Xeon).", "r²SCAN single point (11 atoms, 72 k-points, spin-polarised): 29 s on 4 vCPUs (Intel Xeon).", "r²SCAN single point, 21 runs: from 12 s (11 atoms, 336 k-points, light settings) to 1.9 min (22 atoms, 294 k-points, spin-polarised) on 16 vCPUs, summing to 17 min.", "r²SCAN relaxation, 2 runs (spin-polarised, 5 steps): 30 s (11 atoms, 240 k-points) and 55 s (22 atoms, 120 k-points) on 16 vCPUs (AMD EPYC).", "r²SCAN single point with band energies (11 atoms, 588 k-points, bands at 372 k-points, spin-polarised): 60 s on 16 vCPUs (AMD EPYC).", "r²SCAN single point with density of states (11 atoms, 135 k-points, 1,080-point k-mesh for the density of states, spin-polarised): 20 s on 16 vCPUs (AMD EPYC).", "r²SCAN+SOC single point with density of states (11 atoms, 135 k-points, 1,080-point k-mesh for the density of states): 84 s on 16 vCPUs (AMD EPYC).", "Together these used 5.7 vCPU-hours."]}}